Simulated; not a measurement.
{"formula": "CrW2Se2S4", "space_group": "R3m", "property": "phonon spectrum", "method": {"name": "harmonic phonons by finite displacements in r²SCAN+rVV10", "program": "The DFT code for the forces and phonopy 4.13 for the interpolation, with our own scripts for the force constants and sums", "known_error": "In our tests of r²SCAN on magnetic insulators, mostly with a U, the highest optical frequency at Γ, without any longitudinal shift, was typically 1% from the measured one and at worst 35% (17 crystals), and the entropy, which lacks the spins' part, up to 22% too low (4)."}, "notes": ["The force constants are from frozen waves at 12 distinct wavevectors, on a superlattice that is at least 11 Å across. The softest waves were calculated again with more k-points.", "In its magnetic state the force constants repeat in a cell 2 times the primitive one, in which modes are counted.", "The band gap in r²SCAN+rVV10 is too small for Born charges, so the LO–TO splitting is left out near Γ, and the top of each band of modes may be too low. So may the highest frequency, and any gap between the bands may be too wide or not be real.", "The modes are counted in a larger cell than the crystal's primitive one, and each wave holds several of the crystal's own. So Γ, the zone's boundary and a wave that doubles the cell are here the larger cell's, and no frequency counts as the crystal's value at one of those.", "The sums over the modes are given whether or not the crystal survives to each temperature, and leave out anharmonicity, thermal expansion and the spins' part.", "An instability between the calculated wavevectors could be missed, as could a weak one to a uniform strain.", "The Debye temperature is that of a Debye spectrum with the same mean frequency, and can lie far from the usual one, which rests on the sound waves.", "Wavevectors q are in the reciprocal axes of the conventional cell.", "The values leave out spin–orbit coupling.", "The remaining notes are on the crystal's structure and ground state.", "r²SCAN+rVV10 can choose the wrong magnetic order, or give one to a crystal that really has none."], "caution": "Some of these results are doubtful; see the notes after them.", "values": {"has_imaginary_modes": null, "highest_frequency_cm-1": 436, "dispersion_in_the_larger_cell_cm-1": {"(ζ, 0, 0)": {"ζ = 0": [0, 0, 0, 20, 20, 21, 21, 37, 38, 118, 130, 131, 135, 141, 142, 143, 145, 146, 161, 174, 175, 190, 198, 198, 288, 293, 294, 294, 295, 296, 301, 308, 319, 321, 333, 337, 338, 341, 345, 351, 352, 352, 352, 354, 369, 369, 371, 372, 406, 406, 420, 423, 433, 436], "ζ = 3/4*": [71, 81, 82, 82, 98, 99, 121, 125, 130, 137, 139, 139, 140, 141, 144, 145, 149, 168, 168, 173, 178, 186, 187, 195, 289, 297, 304, 307, 308, 309, 317, 332, 334, 334, 334, 337, 344, 345, 346, 346, 347, 348, 354, 355, 359, 359, 360, 360, 391, 393, 399, 401, 412, 415], "ζ = 3/2": [118, 118, 129, 129, 131, 131, 139, 139, 142, 142, 144, 144, 146, 146, 159, 159, 173, 173, 174, 174, 189, 189, 201, 201, 293, 293, 306, 306, 317, 317, 319, 319, 321, 321, 337, 337, 338, 338, 341, 341, 345, 345, 368, 368, 369, 369, 370, 370, 371, 371, 406, 406, 407, 407]}, "(ζ, ζ, 0)": {"ζ = 0": [0, 0, 0, 20, 20, 21, 21, 37, 38, 118, 130, 131, 135, 141, 142, 143, 145, 146, 161, 174, 175, 190, 198, 198, 288, 293, 294, 294, 295, 296, 301, 308, 319, 321, 333, 337, 338, 341, 345, 351, 352, 352, 352, 354, 369, 369, 371, 372, 406, 406, 420, 423, 433, 436], "ζ = 1/6*": [83, 91, 94, 96, 116, 117, 123, 137, 141, 143, 143, 145, 146, 147, 151, 151, 155, 178, 181, 182, 182, 183, 187, 197, 282, 295, 299, 309, 314, 315, 315, 331, 332, 332, 339, 341, 346, 347, 351, 351, 351, 351, 353, 354, 355, 356, 357, 359, 380, 382, 395, 395, 409, 411], "ζ = 1/4": [120, 122, 125, 125, 133, 137, 137, 139, 139, 145, 145, 146, 146, 149, 167, 167, 168, 168, 171, 172, 185, 190, 191, 196, 281, 292, 306, 308, 309, 316, 332, 332, 334, 334, 345, 345, 347, 347, 348, 348, 349, 349, 357, 357, 358, 358, 359, 359, 359, 359, 400, 400, 401, 401]}, "(0, 0, ζ)": {"ζ = 0": [0, 0, 0, 20, 20, 21, 21, 37, 38, 118, 130, 131, 135, 141, 142, 143, 145, 146, 161, 174, 175, 190, 198, 198, 288, 293, 294, 294, 295, 296, 301, 308, 319, 321, 333, 337, 338, 341, 345, 351, 352, 352, 352, 354, 369, 369, 371, 372, 406, 406, 420, 423, 433, 436], "ζ = 3/4*": [6, 6, 11, 17, 17, 23, 23, 30, 42, 118, 130, 131, 134, 141, 142, 143, 145, 146, 161, 174, 175, 190, 198, 198, 288, 293, 294, 294, 295, 296, 301, 308, 319, 321, 333, 337, 338, 341, 345, 351, 352, 352, 352, 354, 369, 369, 371, 372, 406, 406, 420, 423, 433, 436], "ζ = 3/2": [11, 11, 12, 13, 20, 22, 24, 24, 43, 118, 130, 131, 134, 141, 142, 143, 146, 146, 161, 174, 175, 190, 198, 198, 288, 293, 294, 294, 295, 296, 301, 308, 319, 321, 333, 337, 338, 341, 345, 351, 352, 352, 352, 354, 369, 369, 371, 372, 406, 406, 420, 423, 434, 435]}}, "density_of_states": {"bin_width_cm-1": 25, "percent_of_modes": [0, 2, 2, 4, 7, 14, 8, 7, 0, 0, 0, 4, 11, 16, 14, 2, 7, 0]}, "mean_frequency_cm-1": 253, "mean_frequency_by_element_cm-1": {"Cr": 263, "W": 173, "Se": 167, "S": 334}, "debye_temperature_of_the_mean_frequency_K": 486, "widest_gap_cm-1": 80, "branch_groups": [{"branches": 24, "range_cm-1": [0, 201], "kinetic_energy_percent": {"Se": 44, "W": 40}}, {"branches": 30, "range_cm-1": [281, 436], "kinetic_energy_percent": {"S": 72, "Cr": 15}}], "zero_point_energy_meV_per_atom": 47.1, "vibrational_free_energy_meV_per_atom": {"50 K": 47, "100 K": 45, "200 K": 32, "298 K": 11, "600 K": -95, "1000 K": -294}, "vibrational_entropy_J_per_K_mol_atoms": {"50 K": 1.9, "100 K": 6.7, "200 K": 16.9, "298 K": 25.0, "600 K": 41.2, "1000 K": 53.6}, "isochoric_heat_capacity_J_per_K_mol_atoms": {"50 K": 4.0, "100 K": 10.5, "200 K": 18.6, "298 K": 21.7, "600 K": 24.1, "1000 K": 24.6}, "isochoric_specific_heat_at_298_K_J_per_g_K": 0.276, "mean_on_site_force_constant_N_per_m": {"Cr": 235, "W": 431, "Se": 149, "S": 222}, "rms_displacement_along_one_axis_at_298_K_Å": null, "rms_displacement_along_one_axis_at_0_K_Å": null, "rms_displacement_by_axis_at_298_K_Å": null}, "structure": {"cell": {"a": 3.199, "c": 56.987}, "sites": [["Cr", "3a", 0, 0, 0], ["W", "3a", 0, 0, 0.2213], ["W", "3a", 0, 0, 0.4454], ["Se", "3a", 0, 0, 0.3053], ["Se", "3a", 0, 0, 0.3614], ["S", "3a", 0, 0, 0.0848], ["S", "3a", 0, 0, 0.1393], ["S", "3a", 0, 0, 0.5273], ["S", "3a", 0, 0, 0.5818]], "relaxed_in": "r²SCAN+rVV10", "starting_structure": "a calculated one from the Alexandria database"}, "ground_state": {"method": "r²SCAN+rVV10", "program": "dft", "energy_above_hull_meV_per_atom": 59, "magnetic_order": "antiferromagnetic"}, "notes_on_the_results": {"notes": ["With so small a gap the electrons are smeared by 0.15 eV, as a metal's are, which can put some of them across it.", "At Γ the optical modes are at 20, 20, 21, 21, 37, 38, 118, 130, 131, 135, 141, 142, 143, 145, 146, 161, 174, 175, 190, 198, 198, 288, 293, 294, 294, 295, 296, 301, 308, 319, 321, 333, 337, 338, 341, 345, 351, 352, 352, 352, 354, 369, 369, 371, 372, 406, 406, 420, 423, 433 and 436 cm⁻¹.", "On the zone's boundary, where a wave doubles the cell, the lowest mode at each point is 11 cm⁻¹ at q = (0, 0, 3/2), 69 cm⁻¹ at q = (0, 1/4, 1/2), 69 cm⁻¹ at q = (1/4, 0, 1), 118 cm⁻¹ at q = (1/2, 0, 1/2), 118 cm⁻¹ at q = (0, 1/2, 1), 120 cm⁻¹ at q = (1/4, 1/4, 0) and 120 cm⁻¹ at q = (1/4, 1/4, 3/2). The softest has 73% of its kinetic energy on W and 26% on S, and moves the atoms mostly perpendicular to c.", "A mode at Γ or on the zone's boundary is too soft, beside the calculation's noise, to be sure of its frequency or that it's real, so the displacements are unsettled and may be far off, and the sums at 50 to 200 K are less sure than the rest.", "The forces are those of its calculated antiferromagnetic order at 0 K.", "The dispersion's lines are in the reciprocal axes of the conventional cell, and run from Γ up to the wave that doubles the cell in which modes are counted, so each point also has the modes that are folded onto it. A point with * is interpolated, which is least sure for the lowest branches, and can make a real mode imaginary. The moments make some equivalent directions unlike. Each line is only one of those, and its indices don't say which. Without the LO–TO splitting, its longitudinal modes may be too low at ζ = 0, and any interpolated point is less sure.", "The remaining notes are on the crystal's structure and ground state.", "The crystal's relaxation began in space group P3m1 with 9 atoms in the primitive cell, and didn't keep that symmetry.", "Calculated moments can open a gap as narrow as this crystal's in one that is really a metal, as r²SCAN's do in TaSe₂, though a real gap may also be wider."]}, "run_times": {"this_property": ["r²SCAN+rVV10 single point, 353 runs (spin-polarised): from 86 s (36 atoms, 96 k-points) to 9.1 min (72 atoms, 48 k-points) on 16 vCPUs, summing to 29 h.", "r²SCAN+rVV10 single point, 27 runs (72 atoms, 96 k-points, spin-polarised): 3.9 to 8.8 min each on 32 vCPUs, summing to 2.7 h.", "phonopy, phonon spectrum and thermal properties from given force constants (18 atoms): 2 s on 4 vCPUs (Intel Xeon).", "phonopy, phonon density of states from given force constants (18 atoms): 1 s on 4 vCPUs (Intel Xeon).", "phonopy, phonon dispersion from given force constants (18 atoms): 1 s on 4 vCPUs (Intel Xeon).", "Together these used 544 vCPU-hours."]}}